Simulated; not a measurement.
{"formula": "V3O6(AsO4)", "space_group": "P-4m2", "property": "electronic permittivity and Born charges", "method": {"name": "HSE06 perturbation theory, with the ions held, on the structure from r²SCAN+rVV10", "program": "dft", "known_error": "In our tests of HSE06 on 19 crystals without moments, the electronic permittivity was typically 2% from the measured one, and at worst 35% too low."}, "notes": ["The indices and the reflectance, at normal incidence, hold well below the gap and above the vibrations, and the polarisability is by Clausius and Mossotti's relation. A single permittivity is a mean over directions, and the single index and the reflectance follow from the mean electronic permittivity. The principal indices are listed lowest first, and the birefringence is their spread.", "Tensors have x along a and y in the plane of a and b, and a Born tensor is that of the atom at its site's listed position, with a row for each direction of the field. An element's sites are numbered in the structure's order.", "The remaining notes are on the crystal's structure and ground state.", "The gap in r²SCAN+rVV10 is typically 20 to 30% too narrow, by our tests."], "caution": "Some of these results are doubtful; see the notes after them.", "values": {"electronic_permittivity": 4.45, "refractive_index": 2.11, "principal_refractive_indices": [1.774, 2.26, 2.26], "birefringence": 0.486, "reflectance_below_the_gap": 0.127, "electronic_polarisability_Å3_per_formula_unit": 22.0, "electronic_permittivity_tensor": [[5.11, 0, 0], [0, 5.11, 0], [0, 0, 3.15]], "born_charges_e": [{"site": "V1", "mean": 5.24, "tensor": [[6.5, 0, 0], [0, 6.5, 0], [0, 0, 2.74]]}, {"site": "V2", "mean": 6.0, "tensor": [[6.39, 0, 0], [0, 8.39, 0], [0, 0, 3.22]]}, {"site": "As", "mean": 4.42, "tensor": [[5.48, 0, 0], [0, 5.48, 0], [0, 0, 2.3]]}, {"site": "O1", "mean": -1.16, "tensor": [[-0.51, 0, 0], [0, -0.77, 0], [0, 0, -2.19]]}, {"site": "O2", "mean": -2.62, "tensor": [[-6.1, 0, 1.19], [0, -0.83, 0], [0.44, 0, -0.93]]}, {"site": "O3", "mean": -2.22, "tensor": [[-4.37, 0, 0.32], [0, -1.44, 0], [-0.04, 0, -0.84]]}]}, "structure": {"cell": {"a": 6.43, "c": 4.169}, "sites": [["V", "1a", 0, 0, 0], ["V", "2g", 0, 0.5, 0.1358], ["As", "1b", 0.5, 0.5, 0], ["O", "2g", 0, 0.5, 0.7573], ["O", "4j", 0.2169, 0, 0.7646], ["O", "4k", 0.2869, 0.5, 0.2358]], "relaxed_in": "r²SCAN+rVV10", "starting_structure": "a calculated one, made by putting other elements into a structure from the Materials Project or the Crystallography Open Database and relaxing it with the learned potential PET-OMat"}, "ground_state": {"method": "r²SCAN+rVV10", "program": "dft", "energy_above_hull_meV_per_atom": 22, "magnetic_order": "none"}, "notes_on_the_results": {"notes": ["The structure's stability wasn't tested in HSE06. In r²SCAN+rVV10 a vibration at Γ is imaginary, at 66i cm⁻¹."]}, "run_times": {"this_property": ["HSE06 single point (14 atoms, 24 k-points): 10 s on 16 vCPUs (AMD EPYC).", "HSE06 DFPT permittivity and Born charges with their ground state (14 atoms, 24 k-points, further k-points of its own for the field's response): 28 s on 16 vCPUs (AMD EPYC).", "Together these used 10 vCPU-minutes."]}}